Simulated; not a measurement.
{"formula": "Co2AsP", "space_group": "P2_1/m", "property": "band gap", "method": {"name": "HSE06, without phonons or spin–orbit coupling", "program": "dft", "known_error": "In our tests HSE06 closed several narrow gaps, of up to 0.3 eV, and an optical one of 0.75 eV. A zero can also be false where the real crystal has a lower symmetry."}, "notes": ["The run keeps the crystal's symmetry, so it could miss a gap that needs orbitals or charges to order.", "The remaining notes are on the crystal's structure and ground state.", "r²SCAN puts the magnetic metals Cr, Fe and Co too low in energy beside many of their compounds, so one that has been made can seem unstable, most of all where that element is among its competing phases.", "r²SCAN can give a metal moments that are too large, or that the real one lacks, and can choose the wrong order."], "values": {"band_gap_eV": 0.0, "sizes_of_the_largest_moments_within_atomic_spheres_μB": {"Co": 0.86}}, "structure": {"cell": {"a": 5.1, "b": 3.355, "c": 5.745, "beta": 90.14}, "sites": [["Co", "2e", 0.0014, 0.25, 0.3126], ["Co", "2e", 0.4942, 0.25, 0.2245], ["As", "2e", 0.2022, 0.25, 0.9137], ["P", "2e", 0.6994, 0.25, 0.5801]], "relaxed_in": "r²SCAN", "starting_structure": "a calculated one from the Open Quantum Materials Database"}, "ground_state": {"method": "r²SCAN", "program": "dft", "energy_above_hull_meV_per_atom": 63, "band_gap_eV": 0.0, "magnetic_order": "ferromagnetic"}, "notes_on_the_results": {"notes": ["Neither spin has a gap at the Fermi level in HSE06."]}, "run_times": {"this_property": ["HSE06 single point with band energies (8 atoms, 160 k-points, bands at 11 k-points, spin-polarised): 46 s on 16 vCPUs (AMD EPYC).", "HSE06 single point (8 atoms, 160 k-points, spin-polarised): 48 s on 16 vCPUs (AMD EPYC).", "Together these used 25 vCPU-minutes."]}}